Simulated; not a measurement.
{"step": "Ti(CH3CH(CH3)O)4* → Ti(CH3CH(CH3)O)3(CH3C(CH3)O)* + H*", "covered_by": "CH3*, 11 in the cell, or 5.9 a nm²", "face": "Al₃Ti(110)", "about": "Part of a network of reactions for the thermal atomic layer deposition of Al3Ti on itself. The slab was cut from the crystal at rev-vdW-DF2's lattice (a = 3.833, c = 8.610 Å), and is 8.1 Å thick, with its lowest 57% of atoms held and Al outermost. In rev-vdW-DF2 it had the lowest surface energy of 23 endings of 9 low-index faces that aren't polar, each in its smallest cell, at chemical potentials midway between those of the film's equilibria with its two neighbouring solids. In rev-vdW-DF2's tests of this slab with Cl, CO and an adatom, a finer k-mesh than the energies' moved an energy of adsorption by up to 0.03 eV (1.9%), a wider cell (where the site was the same) by 0.007 eV (0.5%), and more held layers by 0.07 eV (4.5%), where the percentages are of those energies' mean size.", "method": "Plane-wave PAW DFT in our DFT code. rev-vdW-DF2 made the structures and vibrations, from starts that learned potentials proposed, and r²SCAN+rVV10, optB88-vdW and RPBE are single points on those structures. optB88-vdW is close kin to rev-vdW-DF2, so their agreement shows little. RPBE has no dispersion, so it binds large fragments too weakly, to the slab and to each other. A star marks what is adsorbed. Energies are electronic, with no zero-point energy unless they say so. PET-MAD ran with D3 dispersion. The slab is Al88Ti24, with its lowest 64 atoms held, in a cell of 1.87 nm² by 27.5 Å, with a dipole correction. Its k-mesh is 2×2 shifted for structures and 2×2 shifted for energies, which are extrapolated from a Gaussian smearing of 0.2 eV. Each energy had a search for lower electronic states. rev-vdW-DF2's also tested for a magnet, and the other methods have spin only where it found one. In a bond or a structure the slab's atoms are marked (s) and the layer's (l), and z is from the slab's highest atom under the layer alone. Atoms count as bonded within 1.22 times the sum of their covalent radii plus 0.1 Å, and hollows of different stacking aren't told apart. Wavenumbers are with the slab held still, so by the reduced mass the stretch of a bond to one of its atoms is too low, by up to about half where that atom is much the lighter. The layer is held still too, so the stretch of a heavy atom's bond to one of its light atoms can be several times too low. The layer's copies are spectators, and whatever the equation names is added to them. Every structure has that same count, which stay whole on the slab but are arranged anew, and its energy is taken against the layer alone, as its own search arranged it, which needn't be the lowest way. What is added can squeeze the spectators into the rest of a small cell, which can cost more than on a wide face at this coverage. Only a metal atom that is added, bare or in a complex, may bond to spectators, and not if one of its ligands is their like. Any other bond to one counts as another species, and so as another step. Whether such a layer would form, or last at a process's temperature, isn't tested here. Each reactant and product is at its lowest found, in a cell of its own with the whole layer. But Ti(CH3CH(CH3)O)4* was sought by landing the free molecule, so a lower form may lie behind a barrier. A path may pass through such a form, and the values still count from the given one.", "the_layer_alone_in_rev-vdW-DF2": {"copies_by_their_bonds": {"C to 1 Al": 11}}, "search": "The learned potential PET-MAD began 18 scans and 40 guesses with the bonds half made, tried tops in 96 further arrangements of the spectators, and refined the lowest. DFT tried 3 of its lowest paths, and a lower one may exist. Moves between sites, of the spectators too, are taken to be faster than the step.", "known_errors": ["Against 15 barriers of small molecules on Ru, Rh, Ir and NiAl, derived from measurements (three are those of functionals that match molecular beams, one of them RPBE), the mean absolute error was 0.41 eV (46% of the mean size) in rev-vdW-DF2, 0.50 (55%) in r²SCAN+rVV10, 0.35 (39%) in optB88-vdW and 0.16 (18%) in RPBE. On average rev-vdW-DF2 put the 7 from the gas 0.56 eV (77%) too low, the 5 splittings on the surface 0.29 eV (31%) too low and the 3 recombinations 0.28 eV (22%) too high. In rev-vdW-DF2, 29 differences between them of over 0.2 eV (0.87 on average) were 58% off, and 86% had the right sign. So rev-vdW-DF2 missed our pass mark (0.2 eV and 25%, with differences under 50% off and 85% right in sign). RPBE met it. Trends between faces are barely tested. No measured case had a halogen, a precursor or a large ligand, or was on Mo or a silicide.", "In all 26 whole reactions that were checked against tabulated enthalpies (of metal halides, carbonyls and RuO₄), all four methods put the way from the gaseous precursor to the film too far uphill, by a mean 1.6 to 1.9 eV a molecule (47% to 57% of the mean size). Their spread doesn't show this error, and how it's shared among the steps is unknown.", "That check is of clean faces. Among spectators only two values were checked, water's binding among O on Ru and CO's barrier to burning among O on Rh (with 0.44 of a layer, against the measured 0.5), and the mean absolute error was 0.18 eV (20% of the mean size) in rev-vdW-DF2, 0.33 (37%) in r²SCAN+rVV10, 0.18 (21%) in optB88-vdW and 0.27 (30%) in RPBE. These are too few for a pass.", "A lower arrangement may exist. A fragment that is no step's reactant has seldom had such a start.", "Of 161 random states and tops on covered faces, a search twice as long from another seed found one lower by over 0.1 eV for 29 (18%), by 1.12 eV at most, and only a higher one for 25. It found one for 1 of the 2 that had none.", "In 14 random cases with no spin in the narrower cells, VASP's r²SCAN+rVV10 gave the saddles' heights over their two ends within 0.008 eV of this program's on average (1.0% of their mean size), and 0.04 eV at worst."], "outcome": "The top is a saddle that was converged on DFT's forces, with a negative curvature along its mode. DFT relaxations from its two sides gave the structures before and after it. Those could stop at 0.05 eV/Å, so either may be a shelf and no true minimum.", "top_above_the_reactants_eV": {"covered": {"rev-vdW-DF2": 1.65, "r²SCAN+rVV10": 1.3, "optB88-vdW": 1.85, "RPBE": 5.81, "range": "4.51 eV, 170% of their mean size (0.55 eV without RPBE)"}, "clean": {"rev-vdW-DF2": 1.69, "r²SCAN+rVV10": 1.77, "optB88-vdW": 1.74, "RPBE": 1.8}}, "top_above_the_free_molecule_eV": {"covered": {"rev-vdW-DF2": 0.88, "r²SCAN+rVV10": 0.51, "optB88-vdW": 0.78, "RPBE": 6.35, "range": "5.84 eV, 274% of their mean size (0.37 eV without RPBE)", "signs": "agree"}, "clean": {"rev-vdW-DF2": -1.52, "r²SCAN+rVV10": -1.71, "optB88-vdW": -1.73, "RPBE": 1.47}}, "rise_of_the_top_from_the_clean_face_eV": {"rev-vdW-DF2": 2.39, "r²SCAN+rVV10": 2.22, "optB88-vdW": 2.52, "RPBE": 4.88, "range": "2.66 eV, 89% of their mean size (0.30 eV without RPBE)", "signs": "agree"}, "entrance": "PET-MAD pressed the molecule through the layer onto the slab and lifted it off in several ways, and DFT relaxed only the highest point of the lowest one or two, with the height of its centre held and springs that keep its bonds from stretching far, which can raise it. A point whose layer then moved by over 0.8 Å is passed over, so the easiest way in may be lower. It lay 4.7 Å from the slab, and at -0.31 eV against the free molecule in rev-vdW-DF2. So no clear barrier over the gas was seen, but the potential may hide one further in. The layer moved by up to 0.5 Å in that relaxation, so a point further in may lie higher.", "rates": {"about": "By transition-state theory, at kT/h over the highest in free energy of the top and the two sides, with no tunnelling, diffusion or count of equivalent paths. Where two fragments meet, a constant is per site, and is to be multiplied by both coverages. The adsorbate's atoms vibrate harmonically on a rigid slab, with imaginary modes and those under 50 cm⁻¹ raised to that, which understates the entropy of what is loosely bound. They leave out the layer's own vibrations and the entropy of its arrangements. The products apart have no energy here, so no rise to them is counted.", "°C": [200, 300, 400], "forward": {"rev-vdW-DF2_zero_point_change_to_the_top_eV": -0.08, "rev-vdW-DF2_prefactor_over_the_top_at_300_°C_per_s": "3.5e+07", "log10_rate_constant_per_s": {"rev-vdW-DF2": [-9.1, -6.2, -4.2], "r²SCAN+rVV10": [-5.5, -3.2, -1.7], "optB88-vdW": [-11.2, -8.0, -5.7], "RPBE": [-53.4, -42.8, -35.4], "range": [47.9, 39.6, 33.7], "range_without_RPBE": [5.7, 4.8, 4.0]}}, "from_the_gas": {"about": "Of an ideal gas that is trapped at every collision, and then either leaves or takes this step, on 15 sites a nm². It assumes a free way to where the path begins, which may be a ready hole in the layer, so the real chance may be orders of magnitude lower.", "collisions_per_site_and_s_at_10_Pa": [4800.0, 4400.0, 4000.0], "log10_chance_per_collision_if_the_way_in_is_free": {"rev-vdW-DF2": [-21.0, -19.4, -18.2], "r²SCAN+rVV10": [-17.1, -16.2, -15.5], "optB88-vdW": [-20.0, -18.6, -17.5], "RPBE": [-79.3, -67.5, -59.2], "range": [62.2, 51.3, 43.7], "range_without_RPBE": [3.9, 3.2, 2.7]}}}, "in_rev-vdW-DF2": {"apart": {"Ti(CH3CH(CH3)O)4*": "it lies clear of the slab"}, "along_the_path": {"before": {"eV_against_the_top_on_the_structures_mesh": -1.6, "parting_C39–H40_Å": 1.11, "bonded": "Ti to 4 Al and 1 Ti; O to 1 Al (×3)"}, "top": {"eV_against_the_top_on_the_structures_mesh": 0.0, "parting_C39–H40_Å": 1.93, "bonded": "Ti to 4 Al and 1 Ti; O to 1 Al (×3); H to 1 Al"}, "after": {"eV_against_the_top_on_the_structures_mesh": -0.49, "parting_C39–H40_Å": 3.04, "bonded": "Ti to 4 Al and 1 Ti; O to 1 Al (×3); H to 1 Al"}}, "at_the_top": {"bonds_to_the_slab_Å": {"Ti1–Al(s)": [2.88, 2.95, 2.96, 3.08], "Ti1–Ti(s)": [3.04], "O12–Al(s)": [1.86], "O23–Al(s)": [1.9], "O34–Al(s)": [1.92], "H40–Al(s)": [2.0]}, "own_bonds_Å": {"C2–C6": 1.52, "C6–C8": 1.52, "Ti1–O12": 2.1, "C6–O12": 1.47, "C13–C17": 1.52, "C17–C19": 1.52, "Ti1–O23": 2.07, "C17–O23": 1.47, "C24–C28": 1.52, "C28–C30": 1.52, "Ti1–O34": 2.06, "C28–O34": 1.47, "Ti1–C39": 2.63, "C35–C39": 1.51, "Ti1–H40": 1.88, "C39–C41": 1.51, "Ti1–O45": 2.04, "C39–O45": 1.3}, "bader_charge_e": "not given, as its basins were doubtful", "work_function_eV": {"the_layer_alone": 4.78, "with_it": 3.52}, "wavenumbers_cm-1": "420i 75 77 88 89 95 115 122 135 139 148 153 155 159 162 171 177 188 194 197 216 219 224 236 247 260 263 271 279 288 302 307 318 361 387 410 418 421 429 430 444 459 486 491 501 543 546 595 773 778 791 795 802 870 889 893 897 902 904 909 918 921 922 947 1020 1043 1075 1087 1088 1107 1126 1129 1145 1149 1160 1200 1302 1308 1314 1316 1324 1330 1336 1340 1343 1348 1349 1352 1359 1366 1367 1396 1411 1413 1417 1419 1420 1424 1427 1431 1434 1436 1442 1446 1450 1454 1457 1462 2915 2927 2928 2931 2940 2944 2945 2951 2961 2967 2985 2993 2994 2996 3002 3012 3015 3027 3028 3029 3042 3043 3064 3064 3086 3099 3140", "to_the_nearest_spectators_Å": ["H14–H(l) 1.89", "H37–H(l) 1.98", "H40–H(l) 2.01"], "structure_Å": "Ti1 0.00 0.00 1.53; C2 0.39 -4.18 2.92; H3 -0.02 -4.77 3.76; H4 0.35 -4.81 2.02; H5 1.44 -3.97 3.15; C6 -0.46 -2.94 2.72; H7 -0.45 -2.30 3.61; C8 -1.89 -3.41 2.43; H9 -2.52 -2.60 2.06; H10 -1.87 -4.20 1.67; H11 -2.33 -3.82 3.35; O12 0.05 -2.10 1.63; C13 1.06 3.97 2.80; H14 0.97 4.53 1.86; H15 2.08 3.56 2.82; H16 0.97 4.69 3.63; C17 -0.03 2.92 2.89; H18 0.15 2.24 3.74; C19 -1.40 3.55 3.06; H20 -2.19 2.80 3.17; H21 -1.65 4.21 2.22; H22 -1.39 4.18 3.97; O23 0.03 2.06 1.70; C24 -4.23 -0.88 2.77; H25 -4.58 -1.01 1.74; H26 -5.05 -0.42 3.34; H27 -4.04 -1.87 3.20; C28 -3.01 0.03 2.85; H29 -3.35 1.06 2.68; C30 -2.42 -0.03 4.25; H31 -1.62 0.71 4.41; H32 -3.23 0.18 4.97; H33 -2.02 -1.03 4.47; O34 -2.03 -0.24 1.79; C35 2.22 -1.51 3.89; H36 1.67 -1.94 4.75; H37 2.09 -2.20 3.05; H38 3.29 -1.45 4.14; C39 1.63 -0.16 3.59; H40 1.87 0.02 1.69; C41 2.45 1.01 4.08; H42 3.52 0.81 3.99; H43 2.21 1.12 5.16; H44 2.20 1.94 3.59; O45 0.34 -0.06 3.54; Ti(s) 0.10 0.13 -1.51; Al(s) -2.30 -0.61 -0.08; Al(s) 2.34 0.79 -0.10; Al(s) 0.22 2.59 -0.11; Al(s) -0.14 -2.39 -0.19; H(l) -0.06 6.12 1.88; H(l) 2.82 -2.33 1.21; H(l) 3.79 -0.36 2.18"}}, "notes": ["Ti(CH3CH(CH3)O)4* is bound differently on the clean face (Ti to 4 Al and 1 Ti; O to 1 Al (×4)), so the two faces' values are of unlike states.", "In RPBE the reactant lies above the free molecule at this structure, so barriers and rates from that state mean little there."], "doubts": ["Some of these results are doubtful; see the notes after them."], "notes_on_the_results": {"doubts": ["In rev-vdW-DF2 3 of 6 starts of Ti(CH3CH(CH3)O)4* didn't stay as they were. The lowest of those moved an atom of the surface by 1.9 Å, 0.54 eV below the given state, which may be short-lived."]}, "run_times": ["a search for a fragment's layers with the learned potential PET-MAD (232 atoms): 10,382 s on 16 vCPUs (AMD EPYC).", "anneals by molecular dynamics, and relaxations with a learned potential, and not DFT (156 atoms): 150 s on one shared H100.", "relaxations with a learned potential, and not DFT (156 atoms): 3 s on one shared H100.", "rev-vdW-DF2 relaxation of a slab in our DFT code, 4 runs (156 atoms): 314 to 555 s each on 16 vCPUs (AMD EPYC).", "rev-vdW-DF2 single point on a slab in our DFT code, with a search for lower electronic states, 4 runs (156 to 201 atoms): 44 to 409 s each on 16 vCPUs (AMD EPYC).", "a search for a fragment's poses with the learned potential PET-MAD (157 atoms): 4,844 s on 16 vCPUs (AMD EPYC).", "a search for a step's saddles with the learned potential PET-MAD, 2 runs (157 to 201 atoms): 2,542 to 6,277 s each on 16 vCPUs (AMD EPYC).", "a search for a fragment's poses among spectators with the learned potential PET-MAD (201 atoms): 4,084 s on 16 vCPUs (AMD EPYC).", "rev-vdW-DF2 search for a saddle and its ends in our DFT code, with the learned potential PET-MAD choosing the steps (201 atoms): 2,638 s on 16 vCPUs (AMD EPYC).", "r²SCAN+rVV10 single point on a slab in our DFT code, with a search for lower electronic states, 2 runs (156 to 201 atoms): 123 to 178 s each on 16 vCPUs (AMD EPYC).", "optB88-vdW single point on a slab in our DFT code, with a search for lower electronic states, 2 runs (156 to 201 atoms): 64 to 120 s each on 16 vCPUs (AMD EPYC, Intel Xeon).", "RPBE single point on a slab in our DFT code, with a search for lower electronic states, 2 runs (156 to 201 atoms): 33 to 39 s each on 16 vCPUs (AMD EPYC).", "rev-vdW-DF2 force constants of an adsorbate by finite differences in our DFT code, 8 runs (201 atoms): 697 to 1,880 s each on 16 vCPUs (AMD EPYC, Intel Xeon)."]}